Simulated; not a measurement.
{"formula": "Ba2Pd2As", "space_group": "C2/m", "property": "relaxed structure and formation energy", "method": {"name": "r²SCAN+rVV10", "program": "dft"}, "notes": ["A learned potential took the relaxation's first steps, and DFT finished it. No distortion of lower symmetry was looked for, except any that an order of spins or orbitals brings, so the crystal may be unstable against one.", "The hull is built from a list of measured and predicted phases of these elements, in the same method. Most of those were relaxed by a learned potential and then loosely by DFT, which in a few left the potential's cell as it was.", "In our tests the cohesive energies of 22 transition metals missed by 0.4 eV per atom on average, and a compound carries its elements' errors in proportion.", "The states at the Fermi level are averaged over about 0.1 eV.", "A label such as Ba1 counts that element's sites, in the structure's order.", "The formation energy is relative to bcc Ba, fcc Pd (ferromagnetic in r²SCAN+rVV10, unlike the real metal; the moments lower that metal by about 10 meV per Pd atom) and grey As.", "Our list of phases has no other structure of this formula, so none was compared."], "values": {"formation_energy_eV_per_atom": -0.81, "energy_above_hull_meV_per_atom": 144, "cohesive_energy_eV_per_atom": 4.09, "band_gap_eV": 0.0, "states_at_fermi_level_per_eV_per_atom": 0.44, "unenhanced_sommerfeld_coefficient_mJ_per_K2_per_mol_of_atoms": 1.03, "density_g_per_cm3": 6.61, "volume_Å3_per_atom": 28.27, "magnetic_order": "none", "dimensions_of_bonding": 3, "is_polar": false, "nearest_neighbours_Å": {"Pd–As": 2.52, "Ba–Pd": 3.12}, "neighbours": {"Ba1": "6 Pd at 3.12 to 3.63 Å, 2 As at 3.38 Å and 3 Ba (2 at 4.04 and 1 at 4.08 Å)", "Ba2": "7 Pd at 3.21 to 3.69 Å and 4 As (1 at 3.29, 1 at 3.35 and 2 at 3.40 Å)", "Pd1": "2 As at 2.52 Å, 1 Pd at 2.73 Å and 6 Ba at 3.18 to 3.50 Å", "Pd2": "1 As at 2.56 Å, 1 Pd at 2.74 Å (As–Pd–Pd 131°) and 7 Ba (2 at 3.12 and 5 at 3.56 to 3.69 Å)", "As": "3 Pd (2 at 2.52 and 1 at 2.56 Å) and 6 Ba at 3.29 to 3.40 Å"}, "lowest_mixture_of_other_formulas": [{"formula": "BaPd2", "space_group": "Fd-3m", "share_of_atoms": 0.5, "formation_energy_eV_per_atom": -0.657, "structure_is_from": "the Materials Project"}, {"formula": "Ba5As4", "space_group": "Cmce", "share_of_atoms": 0.3, "formation_energy_eV_per_atom": -1.375, "structure_is_by_analogy": true}, {"formula": "BaPdAs", "space_group": "P-6m2", "share_of_atoms": 0.2, "formation_energy_eV_per_atom": -1.069, "structure_is_from": "the Materials Project"}], "energy_above_that_mixture_meV_per_atom": 144}, "structure": {"cell": {"a": 11.519, "b": 4.547, "c": 11.794, "beta": 113.77}, "sites": [["Ba", "4i", 0.1014, 0, 0.3926], ["Ba", "4i", 0.2953, 0, 0.865], ["Pd", "4i", 0.0337, 0, 0.9017], ["Pd", "4i", 0.4114, 0, 0.3802], ["As", "4i", 0.4377, 0, 0.1751]], "relaxed_in": "r²SCAN+rVV10", "before_relaxation": {"source": "a calculated one from the Alexandria database", "space_group": "C2/m", "cell": {"a": 11.797, "b": 4.589, "c": 11.929, "beta": 113.28}, "sites": [["Ba", "4i", 0.0994, 0, 0.3926], ["Ba", "4i", 0.2983, 0, 0.8666], ["Pd", "4i", 0.0354, 0, 0.9021], ["Pd", "4i", 0.4087, 0, 0.3806], ["As", "4i", 0.436, 0, 0.1763]]}}, "notes_on_the_results": {"notes": ["Through its 2 As, Ba1 shares an edge with 1 Ba, and corners with 8 Ba (Ba–As–Ba 81 to 136°). Through its 4 As, Ba2 shares edges with 4 Ba, and corners with 12 Ba (Ba–As–Ba 81 to 136°). That count leaves out Pd.", "No lower state came from starting with parallel spins."], "on_the_method": {"known_error": "On compounds with a large volume per atom in our tests, it missed measured formation enthalpies by 0.06 eV per atom and volumes by 1.7% on average. Its competing phases and elements may have used any of our builds. Put on one zero, their energies agreed within 0.13 meV per atom in nine of ten, but about one magnetic run in fifty ended in another state."}}, "run_times": {"relaxation_and_ground_state": ["The learned potential PET-MAD, first guess at the structure, which DFT may not use (10 atoms): 12 s on 4 vCPUs (AMD EPYC).", "r²SCAN+rVV10 single point, 2 runs (10 atoms): 9 s (120 k-points, light settings) and 23 s (40 k-points, spin-polarised) on 4 vCPUs.", "r²SCAN+rVV10 single point, 3 runs (10 atoms): from 8 s to 23 s (both of those: 120 k-points, spin-polarised, light settings) on 16 vCPUs, summing to 41 s.", "r²SCAN+rVV10 relaxation (10 atoms, 128 k-points, 5 steps): 14 s on 16 vCPUs (Intel Xeon).", "r²SCAN+rVV10 single point with band energies (10 atoms, 180 k-points, bands at 253 k-points): 30 s on 16 vCPUs (Intel Xeon).", "Together these used 26 vCPU-minutes."]}}